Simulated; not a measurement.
{"material": "amorphous Zn₆₁In₁₇Ga₁₃Mg₉ oxide", "family": "amorphous oxide semiconductors", "design": {"base": "Zn", "second": "Ga", "second_percent": 13, "third": "Mg", "third_percent": 9, "fourth": "In", "fourth_percent": 17}, "nominal_atomic_percent": {"Ga": 6.05, "In": 7.91, "Mg": 4.19, "O": 53.49, "Zn": 28.37}, "method": "One cell of this glass, which learned potentials quenched from the melt and DFT then relaxed. One cell's values scatter about the glass's. Springs kept the hot anions from pairing. So fast a quench leaves more disorder than a real glass has, and the composition may really crystallise or unmix. VASP then calculated the cells in r²SCAN+rVV10 at one k-point, without spin. A cell counts as relaxed if no force is over 0.15 eV/Å. A learned potential proposes how the ions follow a strain or a field, and directions in which it slides are pinned. That can leave one cell's modulus a fifth too high. The moduli are Voigt's averages, an upper bound. Neighbours are counted within 1.32 times the cation's usual distance to its three nearest anions, and their means are over the cations. The mean bond length averages each kind of bond's median. The formation energy is from the elements' crystals and molecules, whose runs had their own cutoff and k-meshes, with no correction. The electrons' responses are plain r²SCAN's. The spectrum is of independent electrons on a finer mesh, with the empty bands raised by HSE06's shift. Tauc's line is fitted where α is 30,000 to 200,000 per cm, and no gap is given where it ends well below the cells' lowest transitions. The index is at 633 nm, from ε∞ in a finite field, with that spectrum's dispersion.", "check_against_measurements": {"summary": "Against measurements on dense films and bulk glasses of oxides and oxynitrides, this method's mean error, and its root-mean-square error in a change, were: density 1% low and 5% (45 cases); Young's modulus 18% low and 21% (29 cases); index 1% high and 3% (34 cases); dielectric constant κ 3% low and 37% (76 cases); Tauc gap 13% low and 23% (31 cases, and 1 with no value). Over amorphous materials of all sorts, they were 1% high and 2% for 50 bond lengths, and 1% high and 13% for 53 coordination numbers. No formation energy or thermal conductivity was compared.", "properties": {"density": {"bar": "met", "least_change_taken_as_resolved": "12%"}, "Young's modulus": {"bar": "missed, with an error in a change of 21% (23% among films), against a bar of 11% and 64% for predicting no change", "least_change_taken_as_resolved": "26%"}, "refractive index": {"bar": "missed, with an error in a change of 4.1% among films, against a bar of 3.5% and 19% for predicting no change", "least_change_taken_as_resolved": "7%"}, "dielectric constant κ": {"bar": "missed, with an error in a change of 37% (45% among films), against a bar of 15% and 90% for predicting no change", "least_change_taken_as_resolved": "57%"}, "mean bond length": {"bar": "missed, with an error in a change of 2.7% among films, against a bar of 2% and 22% for predicting no change", "least_change_taken_as_resolved": "4%"}, "mean coordination number": {"bar": "missed, with an error in a change of 13% (15% among films), against a bar of 10% and 69% for predicting no change", "least_change_taken_as_resolved": "17%"}}}, "atoms_in_the_cell": {"Ga": 6, "In": 8, "Mg": 4, "O": 54, "Zn": 29}, "density_g_per_cm3": 5.654, "youngs_modulus_gpa": 111.529, "mean_coordination": 4.511, "mean_bond_length_angstrom": 2.022, "formation_energy_ev_per_atom": -1.766, "bulk_modulus_gpa": 103.592, "shear_modulus_gpa": 42.228, "failures": [], "structure_from_the_learned_potential": {"cubic_cell_side_angstrom": 10.75, "positions_angstrom": {"Ga": [[9.389, 6.968, 8.315], [0.65, 2.958, 7.36], [0.942, 8.947, 6.886], [2.112, 7.424, 9.286], [7.252, 1.273, 4.534], [8.035, 5.316, 0.025]], "In": [[1.614, 10.415, 4.037], [6.818, 0.93, 10.381], [2.154, 4.844, 1.206], [4.415, 5.707, 3.843], [9.431, 7.38, 5.192], [5.069, 3.588, 6.263], [3.652, 1.29, 1.242], [10.088, 4.945, 2.929]], "Mg": [[7.22, 4.45, 4.197], [6.306, 10.241, 2.399], [4.155, 1.703, 8.447], [8.343, 1.805, 7.765]], "O": [[7.808, 0.098, 8.592], [10.616, 7.302, 6.974], [5.599, 8.499, 6.657], [0.37, 10.068, 8.26], [1.657, 0.838, 0.552], [10.233, 2.114, 8.544], [6.126, 2.723, 4.494], [8.999, 5.271, 9.123], [4.733, 0.698, 9.977], [5.839, 0.016, 4.351], [8.217, 6.399, 6.826], [1.043, 3.602, 2.687], [8.327, 8.316, 8.892], [10.213, 9.394, 0.46], [4.358, 1.559, 6.485], [4.517, 3.639, 8.394], [2.556, 8.874, 10.271], [6.007, 8.258, 3.037], [8.812, 3.326, 3.675], [0.241, 7.031, 9.604], [2.205, 1.924, 8.311], [7.044, 3.36, 7.219], [2.97, 1.309, 3.406], [10.12, 3.944, 6.266], [1.18, 2.15, 5.729], [3.438, 7.507, 4.42], [0.089, 9.14, 5.109], [8.485, 6.147, 3.785], [0.58, 6.312, 1.793], [3.611, 6.33, 1.934], [5.866, 5.412, 5.442], [1.084, 3.749, 10.47], [6.126, 5.112, 2.676], [8.613, 1.218, 5.805], [0.442, 6.146, 4.508], [3.471, 4.171, 4.899], [1.39, 4.638, 7.818], [8.268, 6.985, 0.825], [3.739, 3.362, 1.022], [0.008, 0.851, 3.54], [5.409, 7.952, 10.178], [1.938, 8.968, 2.583], [6.216, 5.023, 10.576], [4.447, 10.128, 1.64], [8.094, 8.996, 5.617], [6.378, 1.956, 1.514], [2.931, 5.892, 10.009], [2.437, 9.947, 5.955], [2.37, 7.789, 7.501], [9.565, 1.534, 0.95], [9.053, 4.224, 1.062], [8.12, 0.167, 3.23], [7.744, 2.646, 9.685], [7.371, 10.005, 0.722]], "Zn": [[6.397, 6.804, 6.561], [10.247, 7.459, 0.68], [7.159, 6.828, 2.503], [6.3, 8.952, 4.822], [1.394, 9.633, 0.817], [9.129, 10.502, 1.617], [6.326, 3.797, 9.043], [10.054, 2.349, 4.873], [1.592, 7.222, 3.384], [9.507, 9.866, 9.318], [1.012, 0.855, 9.395], [5.597, 3.768, 1.386], [8.518, 4.519, 7.068], [9.356, 10.388, 4.765], [3.97, 8.422, 2.59], [8.205, 2.531, 1.98], [9.705, 2.875, 10.3], [4.369, 9.512, 10.454], [4.512, 1.354, 4.532], [2.788, 4.083, 9.147], [3.693, 8.348, 6.185], [0.252, 5.088, 9.465], [7.327, 9.379, 7.44], [0.513, 1.862, 1.865], [2.489, 0.983, 6.59], [0.845, 5.586, 6.269], [4.654, 6.371, 0.13], [2.144, 3.014, 4.186], [7.21, 8.324, 10.535]]}}, "structure_relaxed_by_dft": {"cubic_cell_side_angstrom": 10.72, "positions_angstrom": {"Ga": [[9.353, 6.952, 8.298], [0.664, 2.933, 7.337], [0.939, 8.911, 6.853], [2.108, 7.402, 9.255], [7.223, 1.276, 4.531], [8.014, 5.291, 0.029]], "In": [[1.6, 10.394, 4.023], [6.819, 0.942, 10.36], [2.133, 4.838, 1.202], [4.396, 5.703, 3.842], [9.398, 7.34, 5.184], [5.05, 3.58, 6.238], [3.658, 1.296, 1.23], [10.057, 4.928, 2.932]], "Mg": [[7.196, 4.452, 4.188], [6.286, 10.216, 2.392], [4.167, 1.703, 8.421], [8.325, 1.807, 7.745]], "O": [[7.778, 0.115, 8.573], [10.58, 7.278, 6.949], [5.584, 8.496, 6.666], [0.354, 10.04, 8.219], [1.665, 0.844, 0.551], [10.208, 2.088, 8.52], [6.086, 2.729, 4.463], [8.985, 5.238, 9.097], [4.738, 0.706, 9.95], [5.816, 0.004, 4.341], [8.182, 6.371, 6.815], [1.038, 3.598, 2.676], [8.292, 8.308, 8.86], [10.193, 9.373, 0.457], [4.376, 1.538, 6.47], [4.508, 3.638, 8.357], [2.545, 8.909, 10.166], [5.981, 8.235, 3.018], [8.771, 3.311, 3.679], [0.239, 7.015, 9.573], [2.215, 1.907, 8.291], [7.025, 3.341, 7.178], [2.95, 1.306, 3.378], [10.108, 3.924, 6.242], [1.186, 2.103, 5.701], [3.428, 7.502, 4.412], [0.089, 9.095, 5.065], [8.456, 6.134, 3.767], [0.573, 6.291, 1.792], [3.585, 6.31, 1.943], [5.84, 5.41, 5.431], [1.059, 3.718, 10.449], [6.101, 5.103, 2.67], [8.587, 1.203, 5.804], [0.446, 6.11, 4.499], [3.428, 4.188, 4.917], [1.413, 4.615, 7.802], [8.247, 6.972, 0.814], [3.719, 3.365, 0.983], [10.709, 0.841, 3.515], [5.383, 7.913, 10.123], [1.929, 8.949, 2.574], [6.19, 5.02, 10.54], [4.433, 10.106, 1.632], [8.07, 8.958, 5.602], [6.332, 1.934, 1.527], [2.912, 5.871, 10.006], [2.43, 9.903, 5.929], [2.352, 7.698, 7.445], [9.524, 1.526, 0.937], [9.027, 4.208, 1.086], [8.088, 0.165, 3.223], [7.729, 2.661, 9.663], [7.348, 9.98, 0.724]], "Zn": [[6.362, 6.784, 6.585], [10.219, 7.441, 0.68], [7.133, 6.814, 2.475], [6.272, 8.908, 4.808], [1.406, 9.607, 0.808], [9.116, 10.469, 1.626], [6.315, 3.806, 9.0], [10.029, 2.336, 4.865], [1.578, 7.209, 3.382], [9.471, 9.857, 9.294], [1.016, 0.832, 9.372], [5.58, 3.757, 1.385], [8.515, 4.499, 7.072], [9.326, 10.346, 4.756], [3.951, 8.417, 2.589], [8.172, 2.523, 1.978], [9.704, 2.878, 10.275], [4.371, 9.493, 10.41], [4.486, 1.338, 4.507], [2.793, 4.054, 9.143], [3.692, 8.327, 6.186], [0.267, 5.075, 9.423], [7.311, 9.371, 7.414], [0.515, 1.86, 1.848], [2.505, 0.959, 6.577], [0.907, 5.593, 6.26], [4.643, 6.344, 0.155], [2.131, 3.013, 4.178], [7.181, 8.308, 10.501]]}}, "run_times": ["melt and quench on the learned potential PET-MAD-S 1.6 (with VASP's single points, to correct its pressure), 6 runs (99 to 103 atoms): 2,838 to 5,043 s each on 16 vCPUs (AMD EPYC).", "r²SCAN+rVV10 relaxation in VASP, 6 runs (99 to 103 atoms): 983 to 3,628 s each on 16 vCPUs (AMD EPYC, Intel Xeon).", "r²SCAN response to a field in VASP, 4 runs (99 to 101 atoms): 2,190 to 5,442 s each on 16 vCPUs (AMD EPYC, Intel Xeon).", "r²SCAN response to a field in VASP (again, by damped steps, as the Born charges had missed their sum rule) (99 atoms): 5,417 s on 16 vCPUs (AMD EPYC).", "r²SCAN+rVV10 force constants in VASP, 4 runs (99 to 101 atoms): 1,510 to 3,203 s each on 16 vCPUs (AMD EPYC).", "r²SCAN+rVV10 elastic constants in VASP, 6 runs (99 to 103 atoms): 1,637 to 3,500 s each on 16 vCPUs (AMD EPYC, Intel Xeon).", "HSE06 levels in VASP, 4 runs (99 to 101 atoms): 276 to 765 s each on 16 vCPUs (AMD EPYC, Intel Xeon).", "r²SCAN optical spectrum in VASP, 4 runs (99 to 101 atoms): 1,845 to 3,455 s each on 16 vCPUs (AMD EPYC)."]}